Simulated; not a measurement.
{"formula": "TlPuBr4", "space_group": "C2/m", "property": "magnetic ground state among collinear orders", "method": {"name": "r²SCAN+rVV10", "program": "dft", "known_error": "On compounds of Ce, Yb and the actinides in our tests, it told rightly whether a magnet has a net moment or is an antiferromagnet in 29 of 41, and gave moments to 30 of 43 that have no magnetic order."}, "notes": ["The moments are spins alone, and a site's is that within a sphere whose radius is about 0.4 of its atom's shortest bond.", "A label such as Br1 counts that element's sites, in the structure's order.", "The values with spin–orbit coupling rest on a further run, with no atom moved and the spins started along c. All the others leave it out. A small change in an actinide's spin doesn't show that the coupling matters little.", "A partly filled 5f shell has several states in r²SCAN, and a calculation can end in one that is up to 0.1 eV per atom above the lowest, with another gap and another ranking of the magnetic orders.", "The moments on plutonium are the spins alone, without the orbital moment, which opposes the spin and is usually as large or larger. The real moments on plutonium, and their order, may be quite different, or they may vanish. With five 5f electrons plutonium's real moment is about 1 μB at most, and with six it is zero, so a larger spin here doesn't mean a larger real moment.", "r²SCAN puts the filled 5f levels of plutonium too high and the empty ones too low, so the real gap may be much wider than r²SCAN's, as it was by 1.5 to 2 eV in our tests of three dioxides.", "With spin–orbit coupling a gap in r²SCAN+rVV10 is usually too narrow, so it needn't be nearer the real one than the gap without."], "caution": "Some of these results are doubtful; see the notes after them.", "values": {"magnetic_order": "ferromagnetic", "kind_of_order_is_decided_in_this_method": false, "net_moment_μB_per_formula_unit": 5.0, "magnetisation_T": 0.27, "site_moments_μB": {"Pu": 4.8, "Br1": -0.03}, "with_spin_orbit": {"sizes_of_spin_moments_μB": {"Pu": 4.62}, "net_spin_moment_μB_per_formula_unit": 4.85}, "without_it_on_the_same_k_points": {"sizes_of_spin_moments_μB": {"Pu": 4.8}, "net_spin_moment_μB_per_formula_unit": 5.0}, "list_of_orders": [{"order": "spins opposed in all of the Pu–Pu pairs at 4.48 Å, half at 6.33 Å and none at 8.40 Å", "energy_meV_per_magnetic_atom": -0.2}, {"order": "parallel spins", "energy_meV_per_magnetic_atom": 0}, {"order": "spins opposed in none of the Pu–Pu pairs at 4.48 Å, none at 6.33 Å and all at 8.40 Å", "energy_meV_per_magnetic_atom": 0.1}, {"order": "spins opposed in all of the Pu–Pu pairs at 4.48 Å, half at 6.33 Å and all at 8.40 Å", "energy_meV_per_magnetic_atom": 0.1}]}, "structure": {"cell": {"a": 11.842, "b": 4.483, "c": 8.395, "beta": 105.65}, "sites": [["Tl", "2a", 0, 0, 0], ["Pu", "2d", 0, 0.5, 0.5], ["Br", "4i", 0.127, 0, 0.4075], ["Br", "4i", 0.3612, 0, 0.1686]], "relaxed_in": "r²SCAN+rVV10", "starting_structure": "a calculated one from the Alexandria database"}, "ground_state": {"method": "r²SCAN+rVV10", "program": "dft", "energy_above_hull_meV_per_atom": 75}, "notes_on_the_results": {"notes": ["By their coarse meshes of k-points, the list's energies can be several meV off.", "The lowest orders that were compared lie within 1 meV per magnetic atom of each other, so in this method the crystal would order only below about 10 K, if at all, unless other pairs of spins couple more strongly.", "The magnetic order is undecided, since the lowest states are too close to rank with confidence. One of them has opposed spins and no net moment, and the values are for another.", "This is the lowest state found from ten collinear starts. The list's distances and energies, per Pu, are from rougher runs with fewer k-points, on the structure relaxed from parallel spins. With the full k-points, and relaxed only where that promised a gain, the best other state lies 0.1 meV per Pu higher. The gap depends on the order: in r²SCAN+rVV10 and on the same k-points, another state, with opposed spins and no net moment, has a gap that is 0.18 eV wider. The list leaves out further states, from +0.3 up."]}}